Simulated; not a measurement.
{"formula": "NiMnO2(OH)", "space_group": "Cmc2_1", "property": "spontaneous polarisation and its reversal", "method": {"name": "r²SCAN+U (U = 2.4 eV on Ni and 1.7 eV on Mn), by the Berry phase along a path from a relaxed non-polar structure, at 0 K", "program": "The DFT code, with our own scripts for that structure, the path, the branch and the barrier", "known_error": "In our tests on 22 ferroelectric phases, the polarisation at 0 K was typically 28% from the one measured at finite temperature and usually too high, by half or more in all five with barriers under 5 meV per atom. At worst it was 6.6 times the measured one in SrBi₂Ta₂O₉ and 3.5 times in Sn₂P₂S₆, or 1.9 and 2.3 times other published values, which we took up only after seeing those misses. No measurement tests the barrier or the field."}, "notes": ["The polarisation is the change from the reference, a non-polar structure halfway to the reversed crystal, on the one branch that the Berry phase follows over 7 points of a path from there to the crystal, which are interpolated and not relaxed. It is the charge that this route carries, and one that moves other atoms, or turns whole molecules, can give another size or the opposite sign.", "The shifts of the crystal's sites run from the reference to the crystal, and are measured from the mean of the O atoms.", "The reference is the top of the path. Another route could be easier.", "References were sought only in the cell of the crystal's magnetic order. An antipolar order that needs a larger cell wasn't tried, and could lie far lower, even below the crystal.", "The remaining notes are on the crystal's structure and ground state.", "In our tests on oxides, the gap in r²SCAN with a U missed measured ones by 0.5 eV on average, and was about as often too wide as too narrow.", "r²SCAN+U can choose the wrong magnetic order, or give one to a crystal that really has none."], "caution": "Some of these results are doubtful; see the notes after them.", "structure": {"cell": {"a": 2.866, "b": 14.623, "c": 5.281}, "sites": [["Ni", "4a", 0, 0.0015, 0], ["Mn", "4a", 0, 0.3058, 0.2631], ["O", "4a", 0, 0.1059, 0.7443], ["O", "4a", 0, 0.2735, 0.8611], ["O", "4a", 0, 0.4481, 0.7519], ["H", "4a", 0, 0.38, 0.7771]], "relaxed_in": "r²SCAN+U (U = 2.4 eV on Ni and 1.7 eV on Mn)", "starting_structure": "a calculated one from the Materials Cloud three-dimensional crystals database, as copied in the data set Massive Atomic Diversity"}, "values": {"spontaneous_polarisation_μC_per_cm2": 23.6, "switching_barrier_upper_bound_meV_per_atom": 13.5, "polar_well_depth_upper_bound_meV_per_atom": null, "ideal_switching_field_upper_bound_MV_per_cm": null, "its_components_along_the_axes_μC_per_cm2": {"c": -23.6}, "quanta_between_branches_μC_per_cm2": {"c": 76.5}, "shifts_along_the_polarisation_Å": {"Ni": 0.19, "Mn": 0.12, "O1": 0.22, "O2": -0.4, "O3": 0.18, "H": 0.05}, "reference_band_gap_eV": 2.27, "reference_energy_above_the_crystal_meV_per_atom": null, "reference_structure": {"space_group": "Cmcm", "cell": {"a": 2.875, "b": 14.824, "c": 5.171}, "sites": [["Ni", "4a", 0, 0, 0], ["Mn", "4c", 0, 0.305, 0.25], ["O", "4c", 0, 0.5493, 0.25], ["O", "4c", 0, 0.721, 0.25], ["O", "4c", 0, 0.8919, 0.25], ["H", "4c", 0, 0.6176, 0.25]]}}, "ground_state": {"method": "r²SCAN+U", "program": "dft", "energy_above_hull_meV_per_atom": 0, "magnetic_order": "antiferromagnetic"}, "notes_on_the_results": {"notes": ["Relaxed with its symmetry held, the reference came out 13.5 meV per atom above the crystal. It is given with its own axes, origin and order of sites.", "The ideal field, which is too unsure to be given as a value, came out as 15.4 MV/cm, from the path's steepest slope of the energy against the polarisation, with the whole crystal turning over at once. Real crystals switch at far lower fields, by moving the walls between domains, if they don't break down first.", "The path has a gap at every point that was calculated.", "With a U this crystal's electrons have several states, which weren't searched again in the reference. That could therefore lie lower, so its energy, the well's depth and the field aren't given as values. Where a reference slides back into the crystal, it is relaxed again from a symmetric filling of the orbitals, which can leave it tens of meV per atom too high.", "The remaining notes are on the crystal's structure and ground state.", "In its magnetic order, a distortion shifts atoms by up to 0.01 Å, which is averaged out in the structure that is given."]}, "run_times": {"this_property": ["r²SCAN+U relaxation, 2 runs (24 atoms, spin-polarised): 38 s (48 k-points, 9 steps) and 38 s (180 k-points, 2 steps) on 16 vCPUs.", "r²SCAN+U single point with band energies, 3 runs (24 atoms, 180 k-points, spin-polarised): from 46 s (bands at 33 k-points) to 55 s (bands at 97 k-points) on 16 vCPUs (AMD EPYC), summing to 2.6 min.", "r²SCAN+U single point with Berry-phase polarisation, 7 runs (24 atoms, 100 k-points, spin-polarised): 16 to 24 s each on 16 vCPUs (AMD EPYC), summing to 2.3 min.", "Together these used 99 vCPU-minutes."]}}